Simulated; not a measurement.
{"formula": "Mg6Se5S", "space_group": "C2/m", "property": "shifts of the vibrations at Γ with pressure", "method": {"name": "harmonic modes at Γ, from force constants by perturbation theory in r²SCAN, in cells with 2% less and more volume, with the shape and atoms relaxed", "program": "The DFT code, with our own scripts for the modes and their slopes", "known_error": "In our tests on 14 insulators without moments, half of 62 measured slopes, all under 10 cm⁻¹ per GPa, were met within 0.4, and nine in ten within 1.1."}, "notes": ["A Grüneisen parameter is −d ln ν/d ln V, and a slope is that times the frequency over the bulk modulus, both at zero pressure and 0 K.", "In our tests, two codes' Grüneisen parameters differed by up to 0.15 for lines above 170 cm⁻¹, and mostly by up to 0.4 for those from 90 to 150, and none under 90 was compared. For a line near 90 cm⁻¹ that pressure softens fast, they were −5.9 and −4.4.", "Polar modes are taken at their transverse frequencies.", "The cell's angles change too, so the axes' changes needn't add up to the volume's.", "The remaining notes are on the crystal's structure and ground state.", "The gap in r²SCAN is typically 20 to 30% too narrow, by our tests."], "structure": {"cell": {"a": 6.65, "b": 11.519, "c": 6.648, "beta": 109.47}, "sites": [["Mg", "4i", 0.2573, 0, 0.7463], ["Mg", "8j", 0.2447, 0.3375, 0.7469], ["Se", "2a", 0, 0, 0], ["Se", "4g", 0, 0.3331, 0], ["Se", "4h", 0, 0.1669, 0.5], ["S", "2d", 0, 0.5, 0.5]], "relaxed_in": "r²SCAN", "starting_structure": "a calculated one from the Alexandria database"}, "values": {"highest_mode_slope_cm-1_per_GPa": 4.7, "highest_mode_gruneisen_parameter": 0.94, "least_gruneisen_parameter_of_modes_from_50_cm-1": 0.2, "modes": [{"frequency_cm-1": 107, "symmetry": "Bu", "allowed_in": "infrared", "gruneisen_parameter": 2.5, "slope_cm-1_per_GPa": 4.0, "kinetic_energy_and_motion": "Se 95%"}, {"frequency_cm-1": 108, "symmetry": "Au", "allowed_in": "infrared", "gruneisen_parameter": 2.6, "slope_cm-1_per_GPa": 4.2, "kinetic_energy_and_motion": "Se 95%"}, {"frequency_cm-1": 110, "symmetry": "Bg", "allowed_in": "Raman", "gruneisen_parameter": 1.5, "slope_cm-1_per_GPa": 2.4, "kinetic_energy_and_motion": "Se 89%"}, {"frequency_cm-1": 116, "symmetry": "Bu", "allowed_in": "infrared", "gruneisen_parameter": 1.3, "slope_cm-1_per_GPa": 2.3, "kinetic_energy_and_motion": "Se 86%"}, {"frequency_cm-1": 121, "symmetry": "Bg", "allowed_in": "Raman", "gruneisen_parameter": 0.9, "slope_cm-1_per_GPa": 1.6, "kinetic_energy_and_motion": "Se 85%, Mg 15%"}, {"frequency_cm-1": 127, "symmetry": "Bg", "allowed_in": "Raman", "gruneisen_parameter": 0.2, "slope_cm-1_per_GPa": 0.3, "kinetic_energy_and_motion": "Se 70%, Mg 30%"}, {"frequency_cm-1": 129, "symmetry": "Ag", "allowed_in": "Raman", "gruneisen_parameter": 0.8, "slope_cm-1_per_GPa": 1.4, "kinetic_energy_and_motion": "Se 74%, Mg 26%"}, {"frequency_cm-1": 132, "symmetry": "Bu", "allowed_in": "infrared", "gruneisen_parameter": 1.1, "slope_cm-1_per_GPa": 2.1, "kinetic_energy_and_motion": "Se 73%, Mg 20%"}, {"frequency_cm-1": 141, "symmetry": "Au", "allowed_in": "infrared", "gruneisen_parameter": 0.9, "slope_cm-1_per_GPa": 1.8, "kinetic_energy_and_motion": "Se 64%, Mg 32%"}, {"frequency_cm-1": 141, "symmetry": "Bu", "allowed_in": "infrared", "gruneisen_parameter": 1.1, "slope_cm-1_per_GPa": 2.4, "kinetic_energy_and_motion": "Mg 51%, Se 39%"}, {"frequency_cm-1": 147, "symmetry": "Bg", "allowed_in": "Raman", "gruneisen_parameter": 1.7, "slope_cm-1_per_GPa": 3.7, "kinetic_energy_and_motion": "Se 73%, Mg 27%"}, {"frequency_cm-1": 156, "symmetry": "Bu", "allowed_in": "infrared", "gruneisen_parameter": 2.6, "slope_cm-1_per_GPa": 6.0, "kinetic_energy_and_motion": "Mg 67%, Se 27%"}, {"frequency_cm-1": 163, "symmetry": "Ag", "allowed_in": "Raman", "gruneisen_parameter": 1.2, "slope_cm-1_per_GPa": 2.8, "kinetic_energy_and_motion": "Se 98%"}, {"frequency_cm-1": 165, "symmetry": "Bg", "allowed_in": "Raman", "gruneisen_parameter": 2.8, "slope_cm-1_per_GPa": 6.9, "kinetic_energy_and_motion": "Mg 81%, Se 19%"}, {"frequency_cm-1": 170, "symmetry": "Au", "allowed_in": "infrared", "gruneisen_parameter": 2.71, "slope_cm-1_per_GPa": 6.8, "kinetic_energy_and_motion": "Mg 59%, Se 40%; stretches Mg–Se"}, {"frequency_cm-1": 175, "symmetry": "Ag", "allowed_in": "Raman", "gruneisen_parameter": 2.5, "slope_cm-1_per_GPa": 6.4, "kinetic_energy_and_motion": "Mg 88%"}, {"frequency_cm-1": 177, "symmetry": "Bu", "allowed_in": "infrared", "gruneisen_parameter": 2.6, "slope_cm-1_per_GPa": 6.8, "kinetic_energy_and_motion": "Se 60%, Mg 38%"}, {"frequency_cm-1": 196, "symmetry": "Bg", "allowed_in": "Raman", "gruneisen_parameter": 2.27, "slope_cm-1_per_GPa": 6.5, "kinetic_energy_and_motion": "Mg 97%; stretches Mg–Se"}, {"frequency_cm-1": 198, "symmetry": "Bu", "allowed_in": "infrared", "gruneisen_parameter": 2.5, "slope_cm-1_per_GPa": 7.3, "kinetic_energy_and_motion": "Mg 88%; stretches Mg–Se"}, {"frequency_cm-1": 201, "symmetry": "Ag", "allowed_in": "Raman", "gruneisen_parameter": 2.34, "slope_cm-1_per_GPa": 6.9, "kinetic_energy_and_motion": "Mg 87%; stretches Mg–Se"}, {"frequency_cm-1": 203, "symmetry": "Bu", "allowed_in": "infrared", "gruneisen_parameter": 2.59, "slope_cm-1_per_GPa": 7.7, "kinetic_energy_and_motion": "Mg 70%, S 19%; stretches Mg–Se"}, {"frequency_cm-1": 204, "symmetry": "Au", "allowed_in": "infrared", "gruneisen_parameter": 2.5, "slope_cm-1_per_GPa": 7.5, "kinetic_energy_and_motion": "Mg 79%, Se 19%; stretches Mg–Se"}, {"frequency_cm-1": 210, "symmetry": "Bu", "allowed_in": "infrared", "gruneisen_parameter": 2.42, "slope_cm-1_per_GPa": 7.5, "kinetic_energy_and_motion": "Mg 64%, Se 22%; stretches Mg–Se"}, {"frequency_cm-1": 216, "symmetry": "Bg", "allowed_in": "Raman", "gruneisen_parameter": 2.52, "slope_cm-1_per_GPa": 8.0, "kinetic_energy_and_motion": "Mg 69%, Se 31%; stretches Mg–Se"}, {"frequency_cm-1": 222, "symmetry": "Au", "allowed_in": "infrared", "gruneisen_parameter": 2.11, "slope_cm-1_per_GPa": 6.9, "kinetic_energy_and_motion": "S 82%; stretches Mg–S"}, {"frequency_cm-1": 222, "symmetry": "Bg", "allowed_in": "Raman", "gruneisen_parameter": 2.75, "slope_cm-1_per_GPa": 9.0, "kinetic_energy_and_motion": "Mg 70%, Se 30%; stretches Mg–Se"}, {"frequency_cm-1": 228, "symmetry": "Bu", "allowed_in": "infrared", "gruneisen_parameter": 2.13, "slope_cm-1_per_GPa": 7.1, "kinetic_energy_and_motion": "S 64%, Se 21%, Mg 15%; stretches Mg–S"}, {"frequency_cm-1": 230, "symmetry": "Bu", "allowed_in": "infrared", "gruneisen_parameter": 2.25, "slope_cm-1_per_GPa": 7.6, "kinetic_energy_and_motion": "S 61%, Mg 21%, Se 17%; stretches Mg–S and Mg–Se"}, {"frequency_cm-1": 243, "symmetry": "Ag", "allowed_in": "Raman", "gruneisen_parameter": 1.59, "slope_cm-1_per_GPa": 5.7, "kinetic_energy_and_motion": "Mg 99%"}, {"frequency_cm-1": 245, "symmetry": "Au", "allowed_in": "infrared", "gruneisen_parameter": 1.48, "slope_cm-1_per_GPa": 5.3, "kinetic_energy_and_motion": "Mg 98%; stretches Mg–Se"}, {"frequency_cm-1": 248, "symmetry": "Ag", "allowed_in": "Raman", "gruneisen_parameter": 1.68, "slope_cm-1_per_GPa": 6.1, "kinetic_energy_and_motion": "Mg 98%; stretches Mg–Se"}, {"frequency_cm-1": 251, "symmetry": "Au", "allowed_in": "infrared", "gruneisen_parameter": 1.64, "slope_cm-1_per_GPa": 6.0, "kinetic_energy_and_motion": "Mg 95%; stretches Mg–Se"}, {"frequency_cm-1": 339, "symmetry": "Ag", "allowed_in": "Raman", "gruneisen_parameter": 0.94, "slope_cm-1_per_GPa": 4.7, "kinetic_energy_and_motion": "Mg 100%; stretches Mg–Se"}], "bulk_modulus_GPa": 68, "percent_change_of_axes_for_1_percent_of_volume": {"a": 0.33, "b": 0.34, "c": 0.33}}, "ground_state": {"method": "r²SCAN", "program": "dft", "energy_above_hull_meV_per_atom": 16, "magnetic_order": "none"}, "notes_on_the_results": {"notes": ["A separate calculation of its harmonic spectrum, by frozen waves, found no imaginary mode at its own wavevectors."]}, "run_times": {"this_property": ["r²SCAN relaxation in a fixed cell, 7 runs (12 atoms, 180 k-points): from 9 s (1 step) to 13 s (2 steps) on 16 vCPUs (AMD EPYC), summing to 70 s.", "r²SCAN DFPT Γ-point phonons with their ground state, 3 runs (12 atoms, 4×4×4 k-mesh): 32 to 34 s each on 16 vCPUs (AMD EPYC), summing to 99 s.", "Together these used 45 vCPU-minutes."]}}